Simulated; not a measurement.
{"fragment": "Rh(CH3C(O)CHC(CH2)O)(C2H4)2", "formula": "RhC9H14O2", "face": "Rh(111)", "about": "Part of a network of reactions for the thermal atomic layer deposition of Rh on itself. The slab was cut from the crystal at rev-vdW-DF2's lattice (a = 3.811 Å), and is 6.6 Å thick, with its lowest 50% of atoms held. In rev-vdW-DF2's tests of this slab with Cl, CO and an adatom, a finer k-mesh than the energies' moved an energy of adsorption by up to 0.01 eV (0.6%), a wider cell (where the site was the same) by 0.04 eV (2.1%), and more held layers by 0.06 eV (3.0%), where the percentages are of those energies' mean size. The clean slab has no moment in rev-vdW-DF2, but r²SCAN+rVV10 has a magnetic state that is 3 meV an atom lower, which isn't used.", "method": "Plane-wave PAW DFT. rev-vdW-DF2 made the structures and vibrations, from starts that learned potentials proposed, and r²SCAN+rVV10, optB88-vdW and RPBE are single points on those structures. optB88-vdW is close kin to rev-vdW-DF2, so their agreement shows little, and RPBE has no dispersion, so it binds large fragments too weakly. A star marks what is adsorbed. Each fragment is alone in its cell on a clean face, where a film that grows is crowded and rough. Energies are electronic, with no zero-point energy unless they say so. The slab is Rh100, with its lowest 50 atoms held, in a cell of 1.57 nm² by 25 Å, with a dipole correction. Its k-mesh is 2×2 shifted for structures and 3×3 for energies, which are extrapolated from a Gaussian smearing of 0.2 eV. Each energy had a search for lower electronic states. rev-vdW-DF2's also tested for a magnet, and the other methods have spin only where it found one. Free molecules and solids were relaxed in rev-vdW-DF2 too, in cells and meshes of their own, and each method has one cutoff for them and the slab. Atoms count as bonded within 1.22 times the sum of their covalent radii plus 0.1 Å, and hollows of different stacking aren't told apart. Wavenumbers are with the slab held still, so by the reduced mass the stretch of a bond to one of its atoms is too low, by up to about half where that atom is much the lighter.", "search": "The learned potential PET-MAD relaxed 112 starts, which were made by docking it at random sites. It then tried 96 changes to the lowest. Another learned potential relaxed 144 more starts. DFT relaxed 4 of the proposed structures.", "known_errors": ["Against 9 binding energies of H, O and small molecules on Ru, Rh and Ir, derived from measurements, the mean absolute error was 0.33 eV (29% of the mean size) in rev-vdW-DF2, 0.49 (43%) in r²SCAN+rVV10, 0.33 (29%) in optB88-vdW and 0.29 (25%) in RPBE. In rev-vdW-DF2, all of them were too strong. RPBE's error is mostly that of NH₃ and two alkanes, which it binds too weakly or not at all. In rev-vdW-DF2, 7 differences between them of over 0.2 eV (0.61 on average) were 25% off, and 100% had the right sign. So rev-vdW-DF2 missed our pass mark (0.2 eV and 25%, with differences under 50% off and 85% right in sign). Trends between faces are barely tested. No measured case had a halogen, a precursor or a large ligand, or was on Mo or a compound.", "In all 26 whole reactions that were checked against tabulated enthalpies (of metal halides, carbonyls and RuO₄), all four methods put the way from the gaseous precursor to the film too far uphill, by a mean 1.6 to 1.9 eV a molecule (47% to 57% of the mean size). Their spread doesn't show this error, and how it's shared among the steps is unknown.", "A random 75 early fragments were searched again, about three times as hard and from another seed. In rev-vdW-DF2 that found a state over 0.1 eV lower (3% of a mean formation energy) in 6 of them, by at most 0.8 eV. The larger ones among them had had about 50 to 65 starts on PET-MAD, where later ones have 112."], "first_starts_that_became_something_else_on_PET-MAD": {"Rh(CH3C(O)CHC(CH2)O)(CH2CH)(C2H4)* + H*": 5, "Rh(CH3C(O)CC(CH2)O)(C2H4)* + C2H4* + H*": 1, "RhH(CH3C(O)CC(CH2)O)(CH2CH)(C2H4)* + H*": 1}, "formation_energy_eV": {"reaction": "Rh(solid) + 9 CH4(g) + 2 H2O(g) → Rh(CH3C(O)CHC(CH2)O)(C2H4)2* + 13 H2(g)", "rev-vdW-DF2": 7.8, "r²SCAN+rVV10": 8.25, "optB88-vdW": 7.59, "RPBE": 11.92, "range": "4.33 eV, 49% of their mean size (0.66 eV without RPBE)", "signs": "agree"}, "in_rev-vdW-DF2": {"bonded": "Rh to 3 Rh; C to 3 Rh; H to 1 Rh; C to 1 Rh (×2); O to 1 Rh", "bonds_to_the_slab_Å": {"Rh1–Rh(s)": [2.58, 2.63, 2.95], "C5–Rh(s)": [2.12, 2.42, 2.53], "H7–Rh(s)": [2.0], "C14–Rh(s)": [2.13], "O18–Rh(s)": [2.12], "C19–Rh(s)": [2.19]}, "own_bonds_Å": {"Rh1–C2": 2.08, "C2–C5": 1.5, "C5–H7": 1.14, "Rh1–C8": 2.16, "Rh1–C11": 2.17, "C8–C11": 1.41, "C14–C17": 1.46, "Rh1–O18": 2.32, "C17–O18": 1.32, "C17–C19": 1.45, "C19–C21": 1.46, "C21–C22": 1.51, "Rh1–O26": 2.17, "C21–O26": 1.26}, "bader_charge_e": -0.37, "bader_charges_e": {"Rh1": 0.56, "C2": -0.07, "C5": -0.2, "C8": -0.09, "C11": -0.09, "C14": -0.11, "C17": 0.62, "O18": -1.05, "C19": -0.11, "C21": 0.84, "C22": 0.0, "O26": -1.1}, "work_function_eV": {"clean": 5.42, "with_it": 4.51}, "d_band_centre_of_the_bonded_atoms_when_clean_eV": -1.77, "largest_move_of_a_slab_atom_Å": 0.17, "wavenumbers_cm-1": "55 66 69 86 109 120 126 135 142 150 166 189 200 211 242 262 282 330 349 365 384 398 407 440 493 533 540 593 619 652 661 697 740 798 815 879 897 918 921 930 933 955 975 991 999 1008 1050 1123 1154 1181 1199 1200 1205 1255 1298 1333 1384 1386 1400 1411 1412 1422 1478 1513 2502 2605 2902 2928 2980 2989 2996 3005 3021 3026 3040 3060 3083 3115", "poses_and_their_eV_above_it_on_the_structures_mesh": [["Rh to 3 Rh; C to 3 Rh; H to 1 Rh; C to 1 Rh (×2); O to 1 Rh", 0.0], ["Rh to 2 Rh; C to 1 Rh (×4); O to 1 Rh (×2)", 0.04], ["Rh to 2 Rh; C to 1 Rh (×6); H to 1 Rh; O to 1 Rh", 0.13], ["Rh to 2 Rh; C to 1 Rh (×6); O to 1 Rh (×2)", 0.17]], "structure_Å": "Rh1 0.00 0.00 2.20; C2 -1.83 -0.79 2.80; H3 -1.78 -1.87 3.00; H4 -1.94 -0.23 3.75; C5 -2.91 -0.45 1.83; H6 -3.86 -1.02 2.03; H7 -3.18 0.65 1.97; C8 0.80 -0.66 4.09; H9 1.59 0.05 4.38; H10 0.00 -0.79 4.82; C11 1.06 -1.64 3.12; H12 0.47 -2.56 3.08; H13 2.06 -1.72 2.69; C14 3.39 3.12 2.20; H15 4.18 2.43 2.51; H16 3.46 4.11 2.68; C17 2.06 2.53 2.19; O18 1.98 1.21 2.12; C19 0.90 3.39 2.32; H20 1.16 4.43 2.56; C21 -0.38 3.00 2.89; C22 -1.25 4.11 3.42; H23 -2.31 3.84 3.33; H24 -1.07 5.06 2.90; H25 -1.02 4.25 4.49; O26 -0.79 1.82 3.07; Rh(s) -1.79 -1.17 0.17; Rh(s) 0.88 -1.22 0.04; Rh(s) -0.48 1.17 -0.06; Rh(s) -3.18 1.15 0.03; Rh(s) -4.51 -1.22 0.02; Rh(s) 3.59 3.46 0.11; Rh(s) 2.24 1.09 0.02; Rh(s) 0.84 3.49 0.13"}, "run_times": ["a search for a fragment's poses with the learned potential PET-MAD (126 atoms): 1,834 s on 16 vCPUs (AMD EPYC).", "relaxations with a learned potential, and not DFT (126 atoms): 40 s on one shared H100.", "rev-vdW-DF2 relaxation of a slab, 5 runs (100 to 126 atoms): 59 to 1,113 s each on 16 vCPUs (AMD EPYC).", "rev-vdW-DF2 single point on a slab, with a search for lower electronic states, 4 runs (100 to 126 atoms): 37 to 1,299 s each on 16 vCPUs (AMD EPYC).", "r²SCAN+rVV10 single point on a slab, with a search for lower electronic states, 2 runs (100 to 126 atoms): 352 to 744 s each on 16 vCPUs (AMD EPYC).", "optB88-vdW single point on a slab, with a search for lower electronic states, 2 runs (100 to 126 atoms): 75 to 135 s each on 16 vCPUs (AMD EPYC).", "RPBE single point on a slab, with a search for lower electronic states, 2 runs (100 to 126 atoms): 57 to 121 s each on 16 vCPUs (AMD EPYC).", "rev-vdW-DF2 force constants of an adsorbate by finite differences in the DFT code, 5 runs (126 atoms): 1,255 to 2,104 s each on 16 vCPUs (AMD EPYC)."]}